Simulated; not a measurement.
{"formula": "InAsSe3", "space_group": "Cmc2_1", "property": "point defect", "of": {"defect": "interstitial As"}, "method": {"name": "r²SCAN+rVV10 supercell at one k-point, searched from several starting structures in PBEsol, corrected for its size, and set against HSE06's band edges", "program": "VASP 6.6.1, with our DFT code for the band edges and the permittivity, and pydefect 0.10.1 for the correction"}, "notes": ["Charges from +3 to −1 were calculated, in a supercell of 50 atoms whose images lie 10.1 Å apart. There, at one mean-value k-point, away from Γ, VASP relaxed 20 defect structures with PBEsol, and then, with r²SCAN+rVV10, the best at each charge that the defect held. A relaxation stops, often at its first step in the second functional, once it is predicted to gain under 4 meV more in the first or 8 meV in the second, and that gain is counted. One that runs out of steps may have up to 50 meV left. The size correction (after Kumagai and Oba) uses a static permittivity of 11 to 65 by axis.", "Each charge's spin was chosen at a k-point that splits degenerate levels, and in PBEsol unless another came close there, so a higher one may be the true one. Only its likeliest places were calculated, so a lower one may have been missed. Only the nearest neighbours are listed, so longer bonds may be left out."], "caution": "Some of these results are doubtful; see the notes after them.", "structure": {"cell": {"a": 3.855, "b": 19.414, "c": 6.598}, "sites": [["In", "4a", 0, 0.162, 0], ["As", "4a", 0, 0.3522, 0.0001], ["Se", "4a", 0, 0.0791, 0.3424], ["Se", "4a", 0, 0.2502, 0.6535], ["Se", "4a", 0, 0.4164, 0.3236]], "relaxed_in": "r²SCAN+rVV10", "starting_structure": "a calculated one from the Alexandria database"}, "values": {"host_band_gap_eV": 1.22, "stable_charges": [3, 1, -1], "further_charges_may_be_stable": true, "transition_levels": [{"charges": "+3/+1", "above_valence_band_eV": 0.49, "below_conduction_band_eV": 0.73}, {"charges": "+1/-1", "above_valence_band_eV": 0.86, "below_conduction_band_eV": 0.36}], "formation_energy_with_fermi_level_at_valence_band_top_eV": {"+3": -0.31, "+2": 0.5, "+1": 0.68, "0": 1.57, "-1": 2.4}, "formation_energy_with_fermi_level_in_mid_gap_eV": 1.29, "growth_for_these_energies": {"favours_the_defect": "most", "chemical_potentials_from_elements_at_0_K_eV": {"As": 0.0}, "in_equilibrium_with": ["elemental As"]}, "opposite_growth": {"chemical_potentials_from_elements_at_0_K_eV": {"As": -0.34}, "in_equilibrium_with": ["elemental Se", "solid As₂Se₃ from the Materials Project"], "adds_to_formation_energy_eV": 0.34}, "capture_of_a_carrier": {"charge_before": 2, "captures": "hole", "zero_phonon_line_eV": 0.81, "relaxation_energy_eV": 0.52, "mean_phonon_energy_meV": 10, "huang_rhys_factor": 50.8, "classical_barrier_to_nonradiative_capture_eV": 0.04, "emission_peak_if_radiative_eV": null, "emission_width_at_300_K_eV": null}}, "ground_state": {"method": "r²SCAN+rVV10", "program": "our DFT code", "energy_above_hull_meV_per_atom": 4, "magnetic_order": "none"}, "notes_on_the_results": {"notes": ["Aligned by the mean electrostatic potential, HSE06's valence-band top lies 0.13 eV below r²SCAN+rVV10's, and its conduction-band bottom 0.14 eV above r²SCAN+rVV10's, whose gap is 0.95 eV with the supercell's settings. Unless it is said below, a deep level stays put while those edges move, so its depth changes by that edge's shift.", "The level (+3/+1) takes more than one electron at once (negative U), and there the charge +2 lies 0.32 eV higher. The level (+1/−1) takes more than one electron at once, but there the charge 0 lies 0.04 eV higher, so near that a negative U isn't shown.", "At a charge of +3, it has 4 Se at 2.43 to 2.81 Å. At a charge of +1, it has 2 Se at 2.38 to 2.49 Å and 1 As at 2.50 Å, and one Se atom has moved 1.1 Å away from it. At a charge of −1, it has 1 As at 2.32 Å and 1 Se at 2.40 Å, and one Se atom has moved 1.1 Å away from it.", "These energies put the crystal 4 meV per atom above its competing phases of other formulas, which is within the functional's error, so it is taken as level with them, which narrows the chemical potentials' range or fixes them.", "At a charge of +2 the defect can capture a hole from the valence-band top, which frees 0.81 eV. The atoms then move, by 5.6 amu^½ Å in mass-weighted distance, and give 0.52 eV to phonons, so the emission peaks at 0.29 eV. Of that relaxation, 0.15 eV is the correction for the cell's size, mostly for the ions' polarisation beyond it. The motion and its forces are only those within the cell. By the forces that set off that motion, the phonons' mean energy is 10 meV, and so the Huang–Rhys factor is 51. That makes the band 0.17 eV wide at half its height in the cold, and 0.39 eV at 300 K. The two states' parabolas cross 0.04 eV up, which is the classical barrier to capture without light. Any error in HSE06's gap passes into these energies. This capture is at the level (+3/+2), 0.81 eV above the valence-band top and 0.41 eV below the conduction-band bottom. That isn't among the levels above, since the state at a charge of +2 misses being stable by 0.32 eV where it comes nearest. In that state, with one unpaired electron and 58% of the atoms' spin on two As, it has 4 Se at 2.43 to 2.82 Å. Stiff modes rule the phonons' mean energy, so the Huang–Rhys factor is a lower bound. By these energies so much of what the capture frees goes to phonons that it would hardly give light, so its peak and width are only for information. In our tests in GaN, this method's emission peaks were 0.15 to 0.9 eV too low.", "The search stops at a charge of +3, though the defect has more electrons to lose. So a level may be missing, and the formation energy too high where the Fermi level is low.", "With the Fermi level less than 0.10 eV above the valence-band top its energy is below zero, so it would form until it had pushed the Fermi level back.", "The remaining notes are on the crystal's structure and ground state.", "The crystal's relaxation moved far from the starting structure.", "At its size, the gap in r²SCAN+rVV10 is typically 20 to 40% too narrow, by our tests, and can be under half the real one."], "on_the_method": {"known_error": "This sort of defect wasn't checked systematically, but donors' levels deeper than 0.1 eV were 0.4 eV from measured ones on average, and anion vacancies' 0.6 eV; formation energies were 0.5 eV off for Schottky and Frenkel pairs, nearly all in halides, and a like calculation of neutral oxygen vacancies was 0.8 eV off."}}, "run_times": {"this_property": ["Our DFT code, r²SCAN single point, 2 runs (10 atoms): 11 s (36 k-points) and 25 s (144 k-points) on 4 vCPUs (AMD EPYC).", "Our DFT code, r²SCAN single point with band energies, 3 runs (10 atoms, 36 k-points): from 12 s (bands at 35 k-points) to 18 s (bands at 66 k-points) on 4 vCPUs (AMD EPYC), summing to 42 s.", "Our DFT code, HSE06 single point with band energies (10 atoms, 80 k-points, bands at 6 k-points): 5.1 min on 16 vCPUs (Intel Xeon).", "Our DFT code, r²SCAN single point with band energies (10 atoms, 135 k-points, bands at 4 k-points): 14 s on 4 vCPUs (Intel Xeon).", "Our DFT code, r²SCAN DFPT Γ-point phonons, permittivity and Born charges with their ground state (10 atoms, 135 k-points, 600-point k-mesh for the density and further k-points of its own for the field's response): 2.2 min on 16 vCPUs (Intel Xeon).", "pydefect, finite-size charge corrections, 24 runs: 2 to 3 s each on 4 vCPUs (AMD EPYC), summing to 58 s.", "Its runs, timed or not, include those on the perfect crystal, and any on an element, but not those behind its hull of competing phases."]}}